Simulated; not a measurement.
{"formula": "Cs2RuBr6", "space_group": "Fm-3m", "property": "effective masses", "method": {"name": "r²SCAN+rVV10 without spin–orbit coupling or phonons, as the bare bands' conductivity masses, averaged over each edge's carriers at 300 K", "program": "The DFT code and BoltzTraP2 26.3.1", "known_error": "We have no test on magnets or on bands as narrow as its holes', whose masses depend strongly on the functional, and whose real carriers often hop as small polarons."}, "notes": ["The distance to the next band is the least at one k-point, among the states within 0.1 eV of the edge.", "The masses are averaged over magnetic domains.", "The moments are held in their order, which a real crystal may have lost at 300 K. Another order, even of nearly the same energy, can halve or double a heavy mass.", "The remaining notes are on the crystal's structure and ground state.", "Without a U, the gap in r²SCAN+rVV10 of a compound with moments on an open d shell can be several times too narrow.", "r²SCAN+rVV10 can choose the wrong magnetic order, or give one to a crystal that really has none."], "caution": "Some of these results are doubtful; see the notes after them.", "values": {"electron_mass_mₑ": 2.7, "electron_density_of_states_mass_mₑ": 4.2, "effective_density_of_conduction_states_at_300_K_per_cm3": 2.2e+20, "distance_to_the_next_conduction_band_of_its_spin_eV": 0.02, "hole_mass_mₑ": 4.8, "hole_density_of_states_mass_mₑ": 4.8, "effective_density_of_valence_states_at_300_K_per_cm3": 2.6e+20, "distance_to_the_next_valence_band_of_its_spin_eV": 0.5}, "structure": {"cell": {"a": 10.572}, "sites": [["Cs", "8c", 0.25, 0.25, 0.25], ["Ru", "4a", 0, 0, 0], ["Br", "24e", 0.2365, 0, 0]], "relaxed_in": "r²SCAN+rVV10", "starting_structure": "a calculated one, made by putting other elements into a structure from the Materials Project or the Crystallography Open Database and relaxing it with the learned potential PET-OMat"}, "ground_state": {"method": "r²SCAN+rVV10", "program": "dft", "energy_above_hull_meV_per_atom": 0, "magnetic_order": "antiferromagnetic"}, "notes_on_the_results": {"notes": ["The gap of these bands, 0.31 eV, is well under HSE06's, 1.59, so their edges may be other states than the real ones, or have other shapes.", "The magnetic cell is twice as large as the crystal's primitive cell. That folds the bands, so the next band can be the same one, brought from another wavevector.", "The remaining notes are on the crystal's structure and ground state.", "A distortion to a lower symmetry strains the crystal by up to 1.3% and shifts atoms by up to 0.02 Å, which is averaged out in the structure that is given.", "The ground state leaves out spin–orbit coupling, which is strong on Ru, and can change or remove the moments, and with them the order and any gap."]}, "run_times": {"this_property": ["r²SCAN+rVV10 single point with band energies, 5 runs (18 atoms, 64 k-points, spin-polarised): from 38 s (bands at 32 k-points) to 4.5 min (bands at 320 k-points) on 16 vCPUs (Intel Xeon), summing to 11 min.", "BoltzTraP2, band interpolation and Boltzmann transport (18 atoms, 6 bands, 468 irreducible k-points): 4 s on 4 vCPUs (AMD EPYC).", "Together these used 2.9 vCPU-hours."]}}